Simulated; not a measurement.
{"formula": "PNH2F2", "space_group": "P2_1/c", "property": "relaxed structure and formation energy", "method": {"name": "r²SCAN+rVV10", "program": "dft", "known_error": "On molecular and organic crystals with hydrogen in our tests, none with a Hubbard U, it put 14 formation energies 0.1 eV per atom below their measured enthalpies, and made volumes 5% too small, on average. Its competing phases and elements may have used any of our builds. Put on one zero, their energies agreed within 0.13 meV per atom in nine of ten, but about one magnetic run in fifty ended in another state."}, "notes": ["The hull is built from a list of measured and predicted phases of these elements, in the same method. Most of those were relaxed by a learned potential and then loosely by DFT, which in a few left the potential's cell as it was.", "The formation energy leaves out zero-point energy, which matters with so much hydrogen, and in our tests those of compounds rich in N–H bonds lay 0.06 to 0.19 eV per atom below their measured enthalpies.", "The cohesive energy is relative to free atoms, and not to free molecules.", "A label such as H1 counts that element's sites, in the structure's order.", "Our list of phases has no other structure of this formula, so none was compared.", "In a crystal of molecules, the gap in r²SCAN+rVV10 was typically 35 to 45% narrower than by G₀W₀ in our tests."], "values": {"formation_energy_eV_per_atom": -1.327, "energy_above_hull_meV_per_atom": 130, "cohesive_energy_eV_per_atom": 3.79, "band_gap_eV": 4.78, "gap_is_direct": false, "least_direct_gap_eV": 4.84, "density_g_per_cm3": 2.09, "volume_Å3_per_atom": 11.26, "magnetic_order": "none", "dimensions_of_bonding": 0, "is_polar": false, "nearest_neighbours_Å": {"N–H": 1.01, "P–F": 1.6}, "neighbours": {"P": "2 F at 1.60 and 1.63 Å and 1 N at 1.65 Å", "N": "2 H at 1.01 and 1.02 Å (113° apart) and 1 P at 1.65 Å", "H1": "1 N at 1.02 Å, facing 1 N at 2.18 Å (N–H···N 167°)", "H2": "1 N at 1.01 Å, facing 1 F at 2.15 Å (N–H···F 165°)", "F1": "1 P at 1.63 Å", "F2": "1 P at 1.60 Å"}, "lowest_mixture_of_other_formulas": [{"formula": "PNH3F5", "space_group": "P2_1/c", "share_of_atoms": 0.611, "formation_energy_eV_per_atom": -1.989, "structure_is_from": "the Materials Project"}, {"formula": "NH4F", "space_group": "P-43m", "share_of_atoms": 0.167, "formation_energy_eV_per_atom": -0.962, "structure_is_from": "our own calculations"}, {"formula": "PN2H", "space_group": "P2_12_12_1", "share_of_atoms": 0.156, "formation_energy_eV_per_atom": -0.521, "structure_is_from": "the Materials Project"}, {"formula": "P", "share_of_atoms": 0.067}], "energy_above_that_mixture_meV_per_atom": 130}, "measured": ["Measured at 95 K: a = 5.213 Å, b = 12.830 Å, c = 4.896 Å and β = 115.07° (Journal of the Chemical Society. Dalton Transactions, Inorganic Chemistry, page 2029, 1984; COD 4031397). The relaxed volume is 8.9% smaller. In the measured cell, the relaxed fractional coordinates put every atom but H within 0.10 Å of its measured place, and every H within 0.27 Å. A measured place of H is often rough, above all where it was found with X-rays, which hardly see H and put it too near the atom that it is bonded to.", "Measured: volume 12.36 Å³/atom (diffraction)."], "structure": {"cell": {"a": 5.133, "b": 12.223, "c": 4.73, "beta": 114.42}, "sites": [["P", "4e", 0.221, 0.0848, 0.3621], ["N", "4e", 0.0659, 0.6629, 0.2647], ["H", "4e", 0.0817, 0.7265, 0.4116], ["H", "4e", 0.255, 0.6243, 0.3178], ["F", "4e", 0.3055, 0.0846, 0.0665], ["F", "4e", 0.4551, 0.1755, 0.5447]], "relaxed_in": "r²SCAN+rVV10", "before_relaxation": {"source": "a measured one from the Crystallography Open Database", "space_group": "P2_1/c", "cell": {"a": 5.213, "b": 12.83, "c": 4.896, "beta": 115.07}, "sites": [["P", "4e", 0.2144, 0.0885, 0.3617], ["N", "4e", 0.0682, 0.6626, 0.2677], ["H", "4e", 0.072, 0.7189, 0.364], ["H", "4e", 0.232, 0.6332, 0.35], ["F", "4e", 0.2957, 0.0839, 0.0796], ["F", "4e", 0.4476, 0.1744, 0.5327]]}}, "notes_on_the_results": {"notes": ["DFT reaches this structure both by itself and after a learned potential has taken the relaxation's first steps. No distortion of lower symmetry was looked for, except any that an order of spins or orbitals brings, so the crystal may be unstable against one.", "Its volume ends 9% smaller than in the measured structure from which it began. The calculation leaves out thermal and zero-point expansion.", "The strongest bonds, judged by their lengths, form separate PNH₂F₂ groups, and the shortest contact between those is H–F at 2.15 Å. Between atoms other than H it is F–F at 2.98 Å.", "The formation energy is relative to black P (measured enthalpies usually start from red P or else from white P, which lies higher), N₂ molecules, H₂ molecules and F₂ molecules.", "The NH₄F in the mixture lies 11 meV per atom below a measured form, which is in space group P6_3mc (COD 2107259).", "No moments survive from a start with parallel spins.", "The band gap is indirect, from a point near k = (0.06, 0.02, −0.37) to a point near k = (0.08, 0.02, 0.45). At their nearest, the two edges' k-points lie 0.26 Å⁻¹ apart. The least direct gap lies at a point near k = (0.07, 0, −0.5). Here k is in the reciprocal axes of the conventional cell."]}, "run_times": {"relaxation_and_ground_state": ["r²SCAN+rVV10 single point, 2 runs (24 atoms, 30 k-points, spin-polarised): 5 to 7 s each on 16 vCPUs (AMD EPYC).", "r²SCAN+rVV10 relaxation, 4 runs (24 atoms): from 8 s (24 k-points, 10 steps) to 16 s (30 k-points, 15 steps) on 16 vCPUs (AMD EPYC), summing to 42 s.", "r²SCAN+rVV10 single point with band energies, 3 runs (24 atoms, 48 k-points): from 6 s (bands at 59 k-points) to 15 s (bands at 34 k-points) on 16 vCPUs, summing to 29 s.", "Together these used 22 vCPU-minutes."]}}